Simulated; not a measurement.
{"material": "amorphous SiO₂/largely crystalline HfO₂ with an oxide layer of 75% La and 25% Nb", "family": "dipole layers between amorphous silica and largely crystalline hafnia", "design": {"dopant": "Nb", "codopant": "La", "share": 75}, "added_cations_1e14_per_cm2": {"La": 5.44, "Nb": 1.81}, "method": "Learned potentials made this structure. NEP89 quenched the two films, and PET-MAD relaxed them, and then, with every mass set to 25 u, melted the middle of the stack at 5000 K, held it at 3200 K for 4.5 ps, cooled it to 1400 K in 9 ps and then to 100 K, and relaxed it. r²SCAN at 500 eV (PAW, Γ point, dipole correction) then relaxed it for up to 12 steps, towards 0.12 eV/Å. Atoms tagged 0 stayed where the potentials put them, and those tagged 2 moved as one body. The undoped stacks' and crystalline oxides' values were calculated beforehand in the DFT code, with the same PAW files. A threshold shift is the vacuum step of a blank, which is the same stack with a layer of HfO₂, less this stack's.", "check_against_measurements": "This method missed its check: for six elements, differences between mean shifts were 0.32 V off, where 0.25 was allowed and predicting no change gives 0.44. That supports a large change's direction, and not its size. The other quantities are unchecked. No measured shift was compared for Nb.", "limits": "There is no silicon channel, gate metal or fixed charge, and the layer was put at the interface by hand. The potentials have no explicit long-range electrostatics. PET-MAD's energies favour large dipoles more than r²SCAN's do, so it probably exaggerates differences between layers. The slab's free faces can set its gap. The melt's height is fixed by an assumed volume for each oxide, which the added thickness mostly repeats.", "note": "This is one small glass. Its step scatters from glass to glass by 0.6 to 1.2 V, depending on the layer, so only the mean of many is a prediction. A state's shares are as the DFT code divides it among the atoms, and another division would give other shares.", "zero_of_the_shifts": "The blank only adds HfO₂ to HfO₂, which should shift nothing, yet its vacuum step lies 0.26 ± 0.05 V from that of the stack with no layer, for an unknown cause. So the zero of these shifts is unsure by about that much, and those from the blank were mostly more negative than the measured ones.", "threshold_shift_of_all_cells_V": {"mean": -0.548, "standard_error": 0.065, "cells": 128, "mean_from_the_stack_with_no_layer": -0.283}, "r2SCAN": {"vacuum_step_hafnia_less_silica_eV": -1.021, "slab_gap_eV": 3.666, "highest_filled_state_shares": {"O": 0.96, "Si": 0.0, "Hf": 0.04, "La": 0.0, "Nb": 0.0}, "lowest_empty_state_shares": {"O": 0.3, "Si": 0.0, "Hf": 0.03, "La": 0.04, "Nb": 0.64}, "threshold_shift_V": 0.254, "largest_force_left_eV_per_angstrom": 0.094, "dopants": {"La": {"effective_coordination_number": 5.73, "oxygen_bond_angstrom": 2.452, "share_of_its_oxygens_on_Si": 0.48, "share_of_its_oxygens_on_Hf": 0.48}, "Nb": {"effective_coordination_number": 4.45, "oxygen_bond_angstrom": 1.927, "share_of_its_oxygens_on_Si": 0.2, "share_of_its_oxygens_on_Hf": 0.5}}, "Si_O_Si_bridges": 42, "oxygens_on_one_Si": 12, "O_O_bonds": 0}, "structure_from_the_learned_potentials": {"cell_angstrom": [10.5, 10.5, 30.0], "elements": "O Si Si O O Si Si O O Si O O O O O O Si Si O O O O O Si O O O O O Si O O Si Si Si O O O O O Si O Si O O Si O Si O O O O O O Si Si Si O Si O Si O O O O O Si Si Si O O O O O Hf O O O O O Hf O Hf O Hf O O O O Hf O O O O O Hf O Hf Hf O Hf O O Hf Hf O O O O Hf O O Hf O O Hf Hf O Hf Hf O Hf Hf O O O Hf O O O O Hf O Hf O O Hf Hf O O O O O O O O La La O O O O La O O Nb O La O La O O La O O Nb", "tags": "1000100101101101111100110000111110100111001011001001100111001011001001112222122121212212112222211222212112121122122112121111112121122112221111111111111111111111111111", "positions_angstrom": [[0.773, 4.194, 10.633], [0.858, 0.258, 6.852], [0.683, 7.931, 6.505], [0.767, 7.976, 8.135], [6.097, 1.013, 16.34], [5.648, 7.048, 6.759], [1.409, 3.101, 6.918], [2.476, 6.908, 16.091], [6.904, 7.275, 5.707], [1.299, 1.533, 12.429], [8.876, 3.146, 10.882], [8.52, 2.298, 8.38], [4.24, 3.726, 12.825], [6.036, 10.237, 12.186], [2.857, 6.079, 8.224], [2.231, 1.269, 13.71], [5.873, 5.465, 15.483], [7.012, 1.002, 11.844], [6.584, 4.962, 12.055], [1.933, 8.837, 10.392], [10.346, 3.455, 6.659], [1.143, 9.414, 5.971], [0.258, 2.768, 12.729], [9.724, 9.868, 11.633], [4.306, 6.373, 6.103], [8.108, 4.556, 7.158], [7.948, 8.412, 7.792], [8.141, 2.042, 5.907], [8.519, 0.472, 11.922], [7.803, 2.709, 9.767], [6.511, 2.263, 12.802], [5.054, 6.053, 10.131], [0.886, 6.543, 16.421], [8.178, 8.204, 6.171], [5.774, 8.909, 11.264], [1.36, 10.481, 8.375], [1.685, 6.778, 5.977], [2.093, 1.971, 11.04], [6.315, 9.329, 9.788], [0.255, 7.939, 17.028], [8.206, 0.493, 6.46], [6.148, 6.028, 7.907], [5.828, 3.798, 12.91], [6.993, 0.261, 7.555], [4.764, 6.475, 14.862], [2.731, 7.954, 11.482], [1.627, 2.932, 8.505], [8.802, 3.104, 6.984], [10.003, 9.561, 10.03], [5.395, 8.51, 7.488], [6.852, 3.969, 9.41], [8.919, 3.389, 18.6], [2.682, 6.419, 10.876], [9.749, 0.4, 6.975], [2.838, 5.842, 6.63], [1.96, 3.248, 10.046], [6.496, 6.114, 10.879], [6.589, 7.543, 11.701], [6.639, 9.308, 8.224], [1.596, 1.596, 6.284], [10.079, 3.876, 11.717], [2.412, 4.269, 6.345], [4.234, 8.583, 11.37], [6.829, 1.559, 10.332], [9.667, 7.594, 5.981], [8.064, 9.692, 5.466], [3.519, 5.675, 9.708], [0.899, 9.18, 9.226], [7.376, 5.182, 8.476], [7.76, 6.13, 9.804], [9.65, 5.164, 12.526], [3.344, 4.091, 9.954], [4.734, 6.591, 22.723], [4.404, 8.34, 24.534], [3.255, 10.091, 24.108], [7.213, 4.841, 24.488], [3.459, 4.808, 20.615], [9.657, 8.344, 24.531], [7.255, 10.094, 22.528], [0.873, 3.015, 18.937], [0.592, 1.341, 23.001], [8.7, 4.799, 20.687], [5.848, 4.84, 23.009], [6.2, 9.966, 18.766], [3.258, 3.09, 24.105], [1.96, 4.846, 24.484], [3.297, 1.242, 20.167], [7.261, 6.585, 22.526], [8.484, 1.314, 17.124], [7.48, 10.095, 20.402], [4.731, 3.091, 22.715], [4.73, 10.094, 22.723], [9.982, 6.594, 22.718], [1.959, 1.341, 24.474], [9.656, 4.846, 24.534], [10.136, 8.252, 19.086], [3.771, 6.547, 18.794], [8.511, 6.591, 24.111], [5.846, 1.343, 23.013], [9.654, 1.337, 24.529], [8.51, 3.092, 24.116], [3.399, 8.556, 20.348], [2.006, 3.095, 22.522], [2.268, 3.06, 20.43], [1.945, 3.172, 17.006], [7.262, 3.092, 22.53], [1.0, 6.631, 19.151], [9.982, 3.095, 22.726], [0.825, 10.222, 18.738], [4.998, 8.201, 19.035], [9.976, 10.091, 22.713], [7.215, 8.341, 24.48], [9.948, 1.406, 18.58], [2.006, 10.088, 22.521], [2.01, 6.59, 22.521], [7.517, 3.069, 20.414], [4.93, 4.886, 19.082], [4.4, 1.346, 24.534], [10.236, 4.918, 19.24], [3.258, 6.59, 24.109], [6.229, 1.334, 20.856], [2.025, 10.174, 20.448], [2.458, 6.642, 20.432], [0.52, 1.722, 16.751], [6.248, 6.547, 18.992], [8.742, 9.785, 18.486], [0.597, 4.845, 23.007], [0.92, 4.754, 20.883], [1.963, 8.343, 24.478], [0.529, 0.148, 12.184], [0.825, 8.462, 20.839], [8.509, 10.09, 24.11], [7.212, 1.345, 24.489], [7.618, 6.562, 20.443], [6.1, 8.376, 20.836], [4.402, 4.837, 24.528], [0.596, 8.345, 23.003], [5.844, 8.342, 23.009], [9.006, 6.535, 18.851], [8.678, 1.316, 20.207], [3.398, 3.446, 18.503], [8.659, 8.367, 20.594], [6.132, 4.767, 20.835], [5.765, 8.288, 16.887], [0.344, 6.235, 14.919], [0.691, 5.054, 17.192], [2.451, 5.551, 13.752], [7.58, 3.43, 16.732], [8.152, 9.3, 15.607], [9.412, 8.549, 12.451], [5.475, 4.798, 16.918], [7.431, 5.866, 15.507], [4.153, 1.871, 14.598], [6.277, 3.19, 18.772], [3.12, 1.444, 16.687], [7.41, 10.176, 16.93], [3.697, 9.518, 15.029], [1.57, 10.182, 16.295], [0.883, 1.361, 20.925], [4.772, 1.363, 18.429], [3.442, 9.062, 17.641], [2.724, 3.8, 15.322], [8.887, 6.9, 13.829], [2.274, 7.727, 12.982], [6.046, 4.03, 14.549], [4.101, 8.103, 16.052]]}, "structure_after_r2SCAN": {"cell_angstrom": [10.5, 10.5, 30.0], "elements": "O Si Si O O Si Si O O Si O O O O O O Si Si O O O O O Si O O O O O Si O O Si Si Si O O O O O Si O Si O O Si O Si O O O O O O Si Si Si O Si O Si O O O O O Si Si Si O O O O O Hf O O O O O Hf O Hf O Hf O O O O Hf O O O O O Hf O Hf Hf O Hf O O Hf Hf O O O O Hf O O Hf O O Hf Hf O Hf Hf O Hf Hf O O O Hf O O O O Hf O Hf O O Hf Hf O O O O O O O O La La O O O O La O O Nb O La O La O O La O O Nb", "tags": "1000100101101101111100110000111110100111001011001001100111001011001001112222122121212212112222211222212112121122122112121111112121122112221111111111111111111111111111", "positions_angstrom": [[0.808, 4.188, 10.687], [0.858, 0.258, 6.852], [0.683, 7.931, 6.505], [0.767, 7.976, 8.135], [6.522, 1.004, 16.053], [5.648, 7.048, 6.759], [1.409, 3.101, 6.918], [2.93, 6.953, 15.851], [6.904, 7.275, 5.707], [1.342, 1.482, 12.403], [8.914, 3.13, 10.867], [8.52, 2.298, 8.38], [4.475, 3.634, 12.596], [6.084, 10.271, 12.184], [2.857, 6.079, 8.224], [2.31, 1.182, 13.658], [6.211, 5.438, 15.324], [7.122, 0.974, 11.797], [6.733, 4.994, 11.975], [1.932, 8.834, 10.38], [10.346, 3.455, 6.659], [1.143, 9.414, 5.971], [0.263, 2.672, 12.723], [9.791, 9.812, 11.59], [4.306, 6.373, 6.103], [8.108, 4.556, 7.158], [7.948, 8.412, 7.792], [8.141, 2.042, 5.907], [8.597, 0.4, 11.894], [7.825, 2.721, 9.763], [6.737, 2.254, 12.762], [5.096, 6.053, 10.132], [1.362, 6.526, 16.172], [8.178, 8.204, 6.171], [5.818, 8.95, 11.245], [1.36, 10.481, 8.375], [1.685, 6.778, 5.977], [2.134, 1.969, 11.03], [6.377, 9.366, 9.788], [0.616, 7.9, 16.684], [8.206, 0.493, 6.46], [6.148, 6.028, 7.907], [6.041, 3.786, 12.782], [6.993, 0.261, 7.555], [5.219, 6.531, 14.641], [2.796, 8.022, 11.453], [1.627, 2.932, 8.505], [8.802, 3.104, 6.984], [9.999, 9.563, 9.98], [5.395, 8.51, 7.488], [6.852, 3.969, 9.41], [9.313, 3.349, 18.241], [2.762, 6.461, 10.889], [9.749, 0.4, 6.975], [2.838, 5.842, 6.63], [1.974, 3.253, 10.044], [6.562, 6.162, 10.849], [6.598, 7.58, 11.672], [6.639, 9.308, 8.224], [1.596, 1.596, 6.284], [10.103, 3.833, 11.754], [2.412, 4.269, 6.345], [4.261, 8.687, 11.251], [6.878, 1.541, 10.306], [9.667, 7.594, 5.981], [8.064, 9.692, 5.466], [3.556, 5.69, 9.7], [0.899, 9.18, 9.226], [7.376, 5.182, 8.476], [7.801, 6.155, 9.752], [9.616, 5.073, 12.587], [3.348, 4.113, 9.951], [5.172, 6.578, 22.404], [4.842, 8.328, 24.215], [3.693, 10.078, 23.789], [7.651, 4.828, 24.169], [3.864, 4.809, 20.327], [10.095, 8.331, 24.212], [7.693, 10.082, 22.209], [1.267, 3.022, 18.645], [1.03, 1.328, 22.683], [9.112, 4.757, 20.354], [6.286, 4.828, 22.69], [6.556, 9.973, 18.481], [3.696, 3.078, 23.787], [2.398, 4.834, 24.165], [3.67, 1.234, 19.89], [7.699, 6.572, 22.207], [8.947, 1.172, 16.826], [7.874, 10.058, 20.084], [5.169, 3.078, 22.396], [5.168, 10.081, 22.404], [10.42, 6.582, 22.399], [2.397, 1.328, 24.155], [10.094, 4.834, 24.216], [10.517, 8.232, 18.779], [4.167, 6.554, 18.515], [8.949, 6.579, 23.792], [6.284, 1.33, 22.694], [10.092, 1.324, 24.211], [8.948, 3.079, 23.797], [3.797, 8.567, 20.041], [2.444, 3.082, 22.203], [2.685, 3.073, 20.12], [2.361, 3.165, 16.719], [7.7, 3.079, 22.211], [1.39, 6.634, 18.828], [10.42, 3.082, 22.407], [1.171, 10.172, 18.408], [5.396, 8.199, 18.761], [10.414, 10.078, 22.394], [7.653, 8.328, 24.161], [10.397, 1.438, 18.295], [2.444, 10.076, 22.202], [2.448, 6.578, 22.202], [7.915, 3.03, 20.079], [5.327, 4.883, 18.794], [4.838, 1.333, 24.215], [10.626, 4.899, 18.92], [3.696, 6.577, 23.79], [6.638, 1.323, 20.555], [2.401, 10.161, 20.132], [2.844, 6.645, 20.116], [0.934, 1.728, 16.468], [6.644, 6.557, 18.687], [9.023, 9.593, 18.147], [1.035, 4.832, 22.688], [1.332, 4.766, 20.559], [2.401, 8.33, 24.159], [0.602, 0.086, 12.14], [1.241, 8.44, 20.53], [8.947, 10.078, 23.791], [7.65, 1.333, 24.17], [8.03, 6.533, 20.12], [6.512, 8.36, 20.531], [4.84, 4.824, 24.21], [1.034, 8.332, 22.684], [6.282, 8.33, 22.691], [9.399, 6.512, 18.539], [9.058, 1.258, 19.845], [3.788, 3.426, 18.234], [9.078, 8.34, 20.314], [6.564, 4.752, 20.515], [6.214, 8.353, 16.576], [0.836, 6.147, 14.679], [1.184, 5.046, 16.938], [2.901, 5.565, 13.557], [7.882, 3.198, 16.386], [8.496, 9.211, 15.263], [9.53, 8.462, 12.354], [5.724, 4.813, 16.721], [7.798, 5.69, 15.392], [4.431, 1.715, 14.269], [6.659, 3.137, 18.461], [3.506, 1.425, 16.389], [7.784, 10.072, 16.626], [4.124, 9.594, 14.709], [1.892, 10.192, 15.912], [1.247, 1.335, 20.588], [5.132, 1.321, 18.136], [3.871, 9.11, 17.343], [3.094, 3.777, 15.026], [9.253, 6.929, 13.926], [2.438, 7.832, 12.977], [6.23, 4.013, 14.402], [4.524, 8.19, 15.767]]}, "run_times": ["melt and quench of 2 cells with the learned potential PET-MAD, 64 runs (166 atoms): 2,450 to 6,468 s each on 4 vCPUs (AMD EPYC, Intel Xeon).", "r²SCAN relaxation, 128 runs (166 atoms): 124 to 1,191 s each on 16 vCPUs (AMD EPYC, Intel Xeon).", "HSE06 single point, 4 runs (166 atoms): 526 to 824 s each on 16 vCPUs (AMD EPYC, Intel Xeon)."]}